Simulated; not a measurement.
{"formula": "GaN", "space_group": "P6_3mc", "property": "the electronic and static permittivities, Born charges and optical vibrations at Γ", "method": {"name": "the dielectric response, starting from the crystal as relaxed in r²SCANh", "program": "our DFT code", "run_in": "r²SCANh", "by_quantity": ["birefringence: r²SCANh, of the electrons alone, at long wavelengths; in size", "refractive index: r²SCANh, of the electrons alone, at long wavelengths"], "in_general": "Perturbation theory gives the electronic permittivity and, except in most magnets, the Born charges. Where it can't take the ground state's functional, another stands in. Harmonic vibrations give the ions' part. Against measurements, r²SCAN's electronic permittivity was typically 5% off (HSE06's 2%), at worst 31% high or 66% low, and the top frequency 3%. Across 120 crystals, r²SCAN's static permittivity was typically 4% off below 20, and 21% above. Our DFT code gives the electrons' response and force constants. A repeat uses VASP. Our own scripts take slopes where runs give only forces or Berry phases, impose symmetry and sum rules, find the modes, and apply Gonze and Lee's formulas.", "caveats": ["Our DFT code calculated the response to a field and the vibrations at Γ by perturbation theory in r²SCANh, for the relaxed crystal. The field's k-mesh was a little too coarse. So the response is corrected by two thirds of the change that r²SCAN shows from that mesh to a converged one, since HSE06's electronic permittivity changed by about that share in our tests."]}, "values": {"electronic_permittivity": 5.17, "static_permittivity": 9.6, "refractive_index": 2.273, "birefringence": 0.032, "lowest_optical_vibration_at_Γ_in_cm⁻¹": 145, "highest_vibration_at_Γ_without_the_longitudinal_shift_in_cm⁻¹": 711, "highest_vibration_at_Γ_with_the_longitudinal_shift_in_cm⁻¹": 756}, "structure": {"cell": {"a": 3.176, "c": 5.168}, "sites": [["Ga", "2b", "1/3", "2/3", 0], ["N", "2b", "1/3", "2/3", 0.377]], "relaxed_in": "r²SCANh", "starting_structure": "a calculated one from the Materials Project"}, "notes_on_the_results": {"notes": ["Our DFT code calculated the response to a field and the vibrations at Γ by perturbation theory in r²SCANh, for the relaxed crystal. The field's k-mesh was a little too coarse. So the response is corrected by two thirds of the change that r²SCAN shows from that mesh to a converged one, since HSE06's electronic permittivity changed by about that share in our tests. Uncorrected, its mean is 5.16.", "Electronic permittivity ε∞, with the ions held: 5.12 in the plane of a and b and 5.26 along c, with a mean of 5.17. Well below the gap and above the vibrations, the mean gives a refractive index of 2.273, and the birefringence is 0.032, with the higher index for a field along c.", "Born charges in e, as means over directions: Ga +2.68, N −2.68. For a shift and a field along c they are +2.77 and −2.77.", "Static permittivity, with the ions free and the cell held: 9.23 in the plane of a and b and 10.2 along c, with a mean of 9.56. Of the 4.39 that the ions add to the mean, 2.74 comes from the vibration at 563 cm⁻¹ (kinetic energy 83% N and 17% Ga) and 1.65 from that at 538 cm⁻¹ (83% N and 17% Ga). The polar vibrations' mean frequency, weighted by what each adds and taken over inverse squares, is 553 cm⁻¹.", "Optical vibrations at Γ, without the longitudinal shift, in cm⁻¹: 145 (×2), 340, 538*, 563* (×2), 573 (×2), 711. Those marked * are infrared-active. The lowest one's kinetic energy is 89% Ga and 11% N, and the highest one's 100% N. With the field that a long polar wave brings, the highest frequency in any direction is 756 cm⁻¹, and that vibration's kinetic energy is 83% N and 17% Ga."]}, "run_times": {"this_calculation": ["Our DFT code, r²SCANh DFPT Γ-point phonons with their ground state (4 atoms, 486 k-points): 6.5 min on 16 vCPUs (Intel Xeon).", "Our DFT code, r²SCANh single point (4 atoms, 144 k-points): 42 s on 16 vCPUs (Intel Xeon).", "Our DFT code, r²SCANh DFPT permittivity and Born charges with their ground state, 2 runs (4 atoms): 22 s (144 k-points) and 3.1 min (486 k-points) on 16 vCPUs (Intel Xeon).", "Our DFT code, r²SCAN DFPT permittivity and Born charges with their ground state, 2 runs (4 atoms, 486 k-points): 25 s and 42 s (600-point k-mesh for the field's response in a reduced basis) on 4 vCPUs (Intel Xeon).", "Together these used 2.9 vCPU-hours."]}}